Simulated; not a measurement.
{"formula": "CaLa2B10O19", "space_group": "C2", "property": "surface energy and band edges", "of": {"face": "(0 0 1)", "terminations": ["half a plane of O, with O at 1.03 Å and LaBO2 at 1.23 Å beneath it as cut", "half a plane of O, with O at 1.03 Å and LaBO2 at 1.23 Å beneath it as cut"]}, "method": {"name": "r²SCAN on a slab, with HSE06 for the band edges that are marked so", "program": "dft", "known_error": "In our tests on ten faces, ionisation energies were on average 0.4 eV off in HSE06 and 0.8 in r²SCAN, and up to 1.1 and 1.7 too low (MgO), and seven faces' affinities 0.3 and 0.4 eV off on average, and up to 0.9 and 1.2; the surface energy is untested."}, "notes": ["The band edges are the crystal's own, and leave out the face's states in the gap, which either side may hold.", "The cut leaves half of one plane on each side, and a face that ends in a whole plane can have very different values.", "The cut breaks 13.8 La–O (2.67 to 2.83 Å) and 2.8 B–O (1.46 Å) bonds per nm², for the two new faces together.", "The slab's two sides end in the same planes, but their atoms may lie differently, so its energy and stress are their means, and any pair of numbers has one for each.", "The slab is bare and stoichiometric. A learned potential (PET-OMat) chose its cut and starting positions, from which r²SCAN relaxed it, with its middle held. A reconstruction may have been missed.", "The remaining notes are on the crystal's structure and ground state.", "The gap in r²SCAN is typically 20 to 30% too narrow, by our tests."], "caution": "Some of these results are doubtful; see the notes after them.", "structure": {"cell": {"a": 11.046, "b": 6.572, "c": 9.118, "beta": 91.44}, "sites": [["Ca", "2a", 0, -0.0035, 0], ["La", "4c", 0.1625, 0.184, 0.6417], ["B", "4c", 0.0384, 0.5083, 0.3383], ["B", "4c", 0.0663, 0.877, 0.3735], ["B", "4c", 0.1151, 0.7452, 0.7706], ["B", "4c", 0.1726, 0.1973, 0.2916], ["B", "4c", 0.2325, 0.2059, 0.0285], ["O", "2b", 0, 0.9503, 0.5], ["O", "4c", 0.0164, 0.8937, 0.7539], ["O", "4c", 0.0708, 0.3088, 0.366], ["O", "4c", 0.0728, 0.5389, 0.7231], ["O", "4c", 0.1104, 0.6629, 0.3872], ["O", "4c", 0.1451, 0.1838, 0.1354], ["O", "4c", 0.1488, 0.7398, 0.9273], ["O", "4c", 0.1772, 0.997, 0.363], ["O", "4c", 0.1943, 0.1853, 0.8886], ["O", "4c", 0.2164, 0.8092, 0.6809]], "relaxed_in": "r²SCAN", "starting_structure": "a measured one from the Crystallography Open Database", "slab": {"atoms": 192, "thickness_A": 27.3, "surface_cell": {"a": 6.43, "b": 11.3, "gamma": 88.5}}}, "values": {"mean_surface_energy_J_per_m2": 0.78, "ionisation_energy_eV": [6.94, 6.84], "electron_affinity_eV": [1.57, 1.47], "ionisation_energy_hse06_eV": [7.71, 7.62], "electron_affinity_hse06_eV": [0.13, 0.04], "filled_surface_states_above_valence_top_eV": 1.76, "empty_surface_states_below_conduction_bottom_eV": 0.62, "mean_tensile_surface_stress_averaged_over_directions_N_per_m": -0.1, "outer_atoms_move_out_from_slab_middle_A": [{"O": -0.06}, {"O": -0.07}]}, "ground_state": {"method": "r²SCAN", "program": "dft", "energy_above_hull_meV_per_atom": 0, "magnetic_order": "none"}, "notes_on_the_results": {"notes": ["The face's states suggest that broken B–O bonds are left dangling, and a face that rebonds can have a far lower energy and other band edges."]}, "run_times": {"this_property": ["The learned potential PET-OMat, first guess at the structure, which DFT may not use (32 atoms): 12 s on 4 vCPUs (AMD EPYC).", "The learned potential PET-OMat, screening and relaxations of candidate slabs, 4 runs (at most 128 atoms): from 3.9 min (1 face) to 24 min (13 faces) on 16 vCPUs (AMD EPYC), summing to 45 min.", "r²SCAN single point, 16 runs: from 17 s (64 atoms, 24 k-points) to 15 min (192 atoms, 45 k-points, cell with vacuum) on 16 vCPUs (AMD EPYC), summing to 45 min.", "r²SCAN single point (32 atoms, 48 k-points): 47 s on 4 vCPUs (AMD EPYC).", "r²SCAN relaxation in a fixed cell, 4 runs (6 k-points, cell with vacuum): from 55 s (64 atoms, 12 steps) to 4.0 min (192 atoms, 7 steps) on 16 vCPUs (AMD EPYC), summing to 7.8 min.", "r²SCAN single point with band energies, 2 runs (cell with vacuum): 2.0 min (96 atoms, 12 k-points, bands at 14 k-points) and 7.7 min (192 atoms, 8 k-points, bands at 17 k-points) on 16 vCPUs (AMD EPYC).", "r²SCAN single point with band energies, 2 runs (32 atoms, bands at 1 k-point): 17 s (18 k-points) and 18 s (24 k-points) on 4 vCPUs (AMD EPYC).", "HSE06 single point with band energies (32 atoms, 18 k-points, bands at 5 k-points): 47 s on 16 vCPUs (AMD EPYC).", "HSE06 single point (128 atoms, 4 k-points, cell with vacuum): 54 min on 32 vCPUs (AMD EPYC).", "HSE06 single point (64 atoms, 4 k-points, cell with vacuum): 13 min on 16 vCPUs (AMD EPYC).", "Together these used 61 vCPU-hours.", "These runs were for 4 cuts of its faces together."]}}